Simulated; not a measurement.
{"series": "Core levels after adsorption of ethyl compounds, EtX, on hydroxylated α-Al₂O₃(0001), with 15.3 bridging OH per nm²", "what_changes": "the head group X", "about": "These values are gathered from the members' own records, and the series may have further members that aren't given here. A pair of members is compared in the methods that have both. The methods disagree on it if two put it in opposite orders, each by more than any stated margin, and it's otherwise too close to tell if one is within that margin. Signs are counted likewise. A percentage is null where the mean size is within the margin. Agreement between methods doesn't show that they're right.", "quantities": [{"quantity": "O 1s binding energy from the clean face's vacuum level, in eV", "methods_and_checks": ["Plane-wave PAW DFT in VASP 6.6.1, as the difference of total energies with and without a core hole, corrected on a surface for the hole's periodic images. Each functional takes the same structure, which r²SCAN+rVV10 in our DFT code relaxed, mostly from a learned potential's proposal. Each element's binding energies are tied to one measured line, so the functionals' agreement on their size shows little, and it's their changes between members that test them. The runs have a frozen core, and on our test molecules r²SCAN's 2p shifts of Al, Si, P and S were on average 6 to 7% larger than all-electron PySCF's, by up to 0.6 eV, and some metals' were off by as large a share or more. A small shift whose initial- and final-state parts nearly cancel can be off by a larger one. A member with unlike atoms of an element gives the sort that its note names. Unless the quantity names an element, that atom can be of another element from one member to the next, as the one that binds comes first. Outside metals each face has its own zero, its vacuum level, so a change of binding energy between faces includes that of their potentials, and spectra wouldn't show it as it stands. Members can differ in their site and coverage, and their own records have the known errors."], "members": [{"member": "EtOH", "note": "1s of O in EtOH (which has no bond to the surface), bonded to H and C", "r²SCAN": 536.76, "HSE06": 536.74, "PBEsol": 536.8}, {"member": "EtCOOH", "note": "1s of O in EtCOOH (which has no bond to the surface), bonded to H and C", "r²SCAN": 537.51, "HSE06": 537.5, "PBEsol": 537.49}], "agreement": {"margin": 0.1, "all methods": {"on_each_member's_sign": {"agree": 2, "disagree": 0}, "on_each_pair's_order": {"agree": 1, "disagree": 0}}, "HSE06 against r²SCAN": {"on_each_member's_sign": {"agree": 2, "disagree": 0}, "on_each_pair's_order": {"agree": 1, "disagree": 0}, "mean_difference": -0.015, "mean_absolute_difference_as_percent_of_the_mean_size": 0.0, "mean_absolute_difference_in_changes_between_members_as_percent_of_their_mean_size": 1.3}, "PBEsol against r²SCAN": {"on_each_member's_sign": {"agree": 2, "disagree": 0}, "on_each_pair's_order": {"agree": 1, "disagree": 0}, "mean_difference": 0.01, "mean_absolute_difference_as_percent_of_the_mean_size": 0.0, "mean_absolute_difference_in_changes_between_members_as_percent_of_their_mean_size": 8.0}}}, {"quantity": "shift of the named atom's line from the free molecule's, in eV", "methods_and_checks": ["Plane-wave PAW DFT in VASP 6.6.1, as the difference of total energies with and without a core hole, corrected on a surface for the hole's periodic images. Each functional takes the same structure, which r²SCAN+rVV10 in our DFT code relaxed, mostly from a learned potential's proposal. Each element's binding energies are tied to one measured line, so the functionals' agreement on their size shows little, and it's their changes between members that test them. The runs have a frozen core, and on our test molecules r²SCAN's 2p shifts of Al, Si, P and S were on average 6 to 7% larger than all-electron PySCF's, by up to 0.6 eV, and some metals' were off by as large a share or more. A small shift whose initial- and final-state parts nearly cancel can be off by a larger one. A member with unlike atoms of an element gives the sort that its note names. Unless the quantity names an element, that atom can be of another element from one member to the next, as the one that binds comes first. Outside metals each face has its own zero, its vacuum level, so a change of binding energy between faces includes that of their potentials, and spectra wouldn't show it as it stands. Members can differ in their site and coverage, and their own records have the known errors."], "members": [{"member": "EtOH", "note": "1s of O in EtOH (which has no bond to the surface), bonded to H and C; counted from free EtOH's O bonded to H and C", "r²SCAN": -2.01, "HSE06": -2.02, "PBEsol": -2.03}, {"member": "EtCOOH", "note": "1s of O in EtCOOH (which has no bond to the surface), bonded to H and C; counted from free EtCOOH's O bonded to H and C", "r²SCAN": -2.49, "HSE06": -2.52, "PBEsol": -2.52}], "agreement": {"margin": 0.1, "all methods": {"on_each_member's_sign": {"agree": 2, "disagree": 0}, "on_each_pair's_order": {"agree": 1, "disagree": 0}}, "HSE06 against r²SCAN": {"on_each_member's_sign": {"agree": 2, "disagree": 0}, "on_each_pair's_order": {"agree": 1, "disagree": 0}, "mean_difference": -0.02, "mean_absolute_difference_as_percent_of_the_mean_size": 0.9, "mean_absolute_difference_in_changes_between_members_as_percent_of_their_mean_size": 4.2}, "PBEsol against r²SCAN": {"on_each_member's_sign": {"agree": 2, "disagree": 0}, "on_each_pair's_order": {"agree": 1, "disagree": 0}, "mean_difference": -0.025, "mean_absolute_difference_as_percent_of_the_mean_size": 1.1, "mean_absolute_difference_in_changes_between_members_as_percent_of_their_mean_size": 2.1}}}, {"quantity": "C 1s binding energy from the clean face's vacuum level, in eV", "methods_and_checks": ["Plane-wave PAW DFT in VASP 6.6.1, as the difference of total energies with and without a core hole, corrected on a surface for the hole's periodic images. Each functional takes the same structure, which r²SCAN+rVV10 in our DFT code relaxed, mostly from a learned potential's proposal. Each element's binding energies are tied to one measured line, so the functionals' agreement on their size shows little, and it's their changes between members that test them. The runs have a frozen core, and on our test molecules r²SCAN's 2p shifts of Al, Si, P and S were on average 6 to 7% larger than all-electron PySCF's, by up to 0.6 eV, and some metals' were off by as large a share or more. A small shift whose initial- and final-state parts nearly cancel can be off by a larger one. A member with unlike atoms of an element gives the sort that its note names. Unless the quantity names an element, that atom can be of another element from one member to the next, as the one that binds comes first. Outside metals each face has its own zero, its vacuum level, so a change of binding energy between faces includes that of their potentials, and spectra wouldn't show it as it stands. Members can differ in their site and coverage, and their own records have the known errors."], "members": [{"member": "EtOH", "note": "1s of C in EtOH (which has no bond to the surface), bonded to 2 H, O and C", "r²SCAN": 291.22, "HSE06": 291.25, "PBEsol": 291.19}, {"member": "EtCOOH", "note": "1s of C in EtCOOH (which has no bond to the surface), bonded to 2 O and C; its own record has a doubt. Its energy was slow to settle, probably as electrons drifted into a level that the hole pulls down, so every functional's value may include some or all of that transfer. Its values, but for PBEsol's, are from a second start, which stops sooner, with less transfer of electrons, and where a transfer is real the first may be the better.", "HSE06": 293.71, "PBEsol": 293.31}]}]}